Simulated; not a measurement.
{"formula": "CuAu6Al", "space_group": "Cmmm", "property": "electric field gradients and quadrupole couplings", "method": {"name": "r²SCAN", "program": "dft", "known_error": "These runs use's own PAW data, which differ from the ground state's."}, "notes": ["The gradients are for atoms at rest. Vzz is the tensor's principal value of largest size. A coupling is the size of eQVzz/h, for the isotope's tabulated quadrupole moment Q (Stone, IAEA, INDC(NDS)-0833, 2021). A site's number counts its element's sites in the structure's order.", "Spin–orbit coupling is left out, which can move the gradients at and beside Au. In our tests it moved some heavy elements' by next to nothing, and Bi's in Bi₂Se₃ by over half."], "caution": "Some of these results are doubtful; see the notes after them.", "structure": {"cell": {"a": 7.824, "b": 7.832, "c": 4.318}, "sites": [["Cu", "2a", 0, 0, 0], ["Au", "4e", 0.25, 0.25, 0], ["Au", "4h", 0.3081, 0, 0.5], ["Au", "4j", 0, 0.1904, 0.5], ["Al", "2b", 0.5, 0, 0]], "relaxed_in": "r²SCAN", "starting_structure": "a calculated one from the Alexandria database"}, "values": {"sites": {"Cu": {"Vzz_1e21_V_per_m2": -1.68, "asymmetry": 0.94, "isotope": "63Cu", "quadrupole_coupling_size_MHz": 8.93, "highest_NQR_line_MHz": 5.08}, "Au1": {"Vzz_1e21_V_per_m2": -6.52, "asymmetry": 0.92, "Vzz_axis": "along c", "isotope": "197Au", "quadrupole_coupling_size_MHz": 86.2, "highest_NQR_line_MHz": 48.8}, "Au2": {"Vzz_1e21_V_per_m2": 8.43, "asymmetry": 0.24, "Vzz_axis": "along c", "isotope": "197Au", "quadrupole_coupling_size_MHz": 111, "highest_NQR_line_MHz": 56.3}, "Au3": {"Vzz_1e21_V_per_m2": 4.15, "asymmetry": 0.04, "Vzz_axis": "along c", "isotope": "197Au", "quadrupole_coupling_size_MHz": 54.9, "highest_NQR_line_MHz": 27.4}, "Al": {"Vzz_1e21_V_per_m2": 1.73, "asymmetry": 0.06, "isotope": "27Al", "quadrupole_coupling_size_MHz": 6.14, "highest_NQR_line_MHz": 1.84}}}, "ground_state": {"method": "r²SCAN", "program": "dft", "energy_above_hull_meV_per_atom": 48, "magnetic_order": "none"}, "notes_on_the_results": {"notes": ["By Löwdin's projections in the DFT code, Au1's d orbitals hold 9.73 electrons, and dxy + dx²−y² − (dxz + dyz)/2 − dz² is −0.03, with z along the axis of Vzz; Au2's d orbitals hold 9.70 electrons, and dxy + dx²−y² − (dxz + dyz)/2 − dz² is +0.05, with z along the axis of Vzz; Au3's d orbitals hold 9.75 electrons, and dxy + dx²−y² − (dxz + dyz)/2 − dz² is 0.00, with z along the axis of Vzz. These counts move charge from anions to cations, so they compare only between sites with like neighbours, and to about 0.03 electron. A positive imbalance makes Vzz more positive, but uneven p orbitals, which aren't counted, often outweigh it.", "The gradient at Au1, Au2 and Au3 is less sure than the known error says. Those of linear gold(I) were 11 to 38% too small, and those of square-planar gold(III) up to 1.9 mm/s off, most of all where the measured one is near zero.", "At Cu and Al, a coarser mesh of k-points may change the gradient by up to a quarter, or by 0.04 × 10²¹ V/m² where it is small.", "Where the asymmetry is near 1, Vzz's sign and axis say little.", "The remaining notes are on the crystal's structure and ground state.", "The crystal lies 48 meV per atom above another structure of this formula, one built by analogy with a form of CuAu₆Ga, in space group I4/mmm."]}, "run_times": {"this_property": ["r²SCAN single point with electric field gradients (8 atoms, 3,072 k-points): 2.6 min on 4 vCPUs (Intel Xeon).", "r²SCAN single point with electric field gradients on a coarser k-mesh as a check (8 atoms, 1,440 k-points): 82 s on 4 vCPUs (Intel Xeon).", "r²SCAN single point (8 atoms, 700 k-points): 46 s on 4 vCPUs (Intel Xeon).", "Together these used 19 vCPU-minutes."]}}